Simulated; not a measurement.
{"formula": "CoSnSe3", "space_group": "P2_1/m", "property": "orbital make-up of the electronic states", "method": {"name": "r²SCAN+rVV10, with Löwdin's projections of the states", "program": "our DFT code", "known_error": "In our tests on 61 crystals, our DFT code and VASP agreed within 0.05 eV on a centre and 1 point on a share nine times in ten, but another choice of orbitals often changes a share by 10 to 60% of itself, and typically moves a centre by 0.1 eV, or by 0.3 for an early metal's d and 0.7 for a metal's p."}, "notes": ["Our DFT code projects the states on free atoms' orbitals, made orthogonal by Löwdin's method, and our own script averages over energy, so counts and shares are approximate.", "A shell's centre is the mean energy of the middle 80% of its filled states, over all its element's atoms, and its marks are the means around their 10% and 90% points. Its count includes its share of the bonds, so a formally empty shell has one too.", "Energies are from the Fermi level, and states are counted down to −12 eV, or −17 for Sn 5s, Sn 5p and Se 4p. A shell may have gaps between its marks, so its centre is a mean and needn't be a level. Weight in a distant band can pull a mark far out, and the centre too.", "Densities of states are of both spins, and are converged to about 5%, except beside narrow peaks and in dips. Those at the Fermi level are averaged over about 0.1 eV, so beside a steep edge they take in its tail.", "The rest of the states lies in shells that aren't named, such as most elements' outer s, or in no orbital, as between the atoms. Most metals' empty p shells aren't projected on, so their neighbours' counts and shares take in part of that weight.", "These states are calculated without spin–orbit coupling, which would split Se 4p and Sn 5p."], "values": {"filled_shells": {"Co 3d": {"electrons_per_atom": 7.7, "centre_eV": -1.71, "lower_mark_eV": -3.6, "upper_mark_eV": -0.8}, "Sn 5s": {"electrons_per_atom": 1.6, "centre_eV": -6.76, "lower_mark_eV": -11.9, "upper_mark_eV": -1.2}, "Sn 5p": {"electrons_per_atom": 2.0, "centre_eV": null, "lower_mark_eV": null, "upper_mark_eV": -1.0}, "Se 4p": {"electrons_per_atom": 4.4, "centre_eV": -3.4, "lower_mark_eV": -6.3, "upper_mark_eV": -1.0}}, "states_at_the_fermi_level_per_eV_per_atom": 0.32, "mean_states_per_eV_per_atom_in_ranges_from_the_fermi_level": {"−1.5 to 0 eV": 0.95, "−0.3 to 0 eV": 0.48, "0 to 0.3 eV": 0.29, "0 to 1.5 eV": 0.43}, "shares_at_the_fermi_level_percent": {"Se 4p": 42, "Co 3d": 28, "Sn 5s": 13, "Sn 5p": 11, "the rest": 6}, "states_at_the_fermi_level_per_eV_per_atom_of_its_element": {"Co 3d": 0.44, "Sn 5s": 0.21, "Sn 5p": 0.18, "Se 4p": 0.22}}, "structure": {"cell": {"a": 6.55, "b": 3.674, "c": 8.944, "beta": 90.95}, "sites": [["Co", "2e", 0.0785, 0.25, 0.1691], ["Sn", "2e", 0.4196, 0.25, 0.7991], ["Se", "2e", 0.0487, 0.25, 0.6827], ["Se", "2e", 0.3692, 0.25, 0.3407], ["Se", "2e", 0.8004, 0.25, 0.9859]], "relaxed_in": "r²SCAN+rVV10", "starting_structure": "a calculated one from the Alexandria database"}, "ground_state": {"method": "r²SCAN+rVV10", "program": "our DFT code", "energy_above_hull_meV_per_atom": 90, "magnetic_order": "none"}, "notes_on_the_results": {"notes": ["Part of Sn 5p lies far down, among the s bands, which pull its lower mark down to −13.7 eV, and can pull its centre too, which comes out at −5.30 eV, so neither is given as a value.", "Within 1.5 eV of the Fermi level the density of states, per eV and atom and averaged over about 0.1 eV, is highest (1.90) at −1.10 eV. It stays above half of that from −1.48 to −0.83 eV. Within 1.5 eV of the Fermi level it is lowest (0.17) at +0.70 eV."]}, "run_times": {"this_property": ["Our DFT code, r²SCAN+rVV10 single point with density of states (10 atoms, 240 k-points, 1,440-point k-mesh for the density of states): 26 s on 16 vCPUs (AMD EPYC)."]}}